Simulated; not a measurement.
{"material": "amorphous MgAl₂O₄", "defect": "Os in place of Mg", "method": "These results are calculated by density functional theory, in the hybrid HSE06 unless a key names another functional. The film is modelled by 6 periodic cells, with no surface, which were chosen from 8 for a low energy and a wide gap. First the learned potential PET-MAD-S 1.6 quenched them from the melt at about 60 K/ps, with springs to keep hot anions from pairing. r²SCAN then aged each by keeping whichever of over 100 local disturbances lowered it, and r²SCAN+rVV10 relaxed it to zero stress. Plain r²SCAN then relaxed its atoms once more. Each site is a random Mg atom of a cell. The film only relaxes about the defect, and isn't melted or annealed with it, so an impurity that was there during growth may be bonded otherwise. Our plane-wave PAW DFT code relaxed each charge at fixed volume and spin, first in r²SCAN (500 eV) from distorted starts and from the neighbouring charges' structures, and then in HSE06 (450 eV) from the best of those, at the k-point (¼, ¼, ¼), with Γ too for the band edges. Spin–orbit coupling and zero-point motion are left out. Charged cells have Kumagai and Oba's correction, and vertical levels that of Gake et al., both in our own code, with the film's dielectric constants from perturbation theory in r²SCAN, at Γ in one to three of its cells.", "known_error": "In our tests, mostly on vacancies, H and main-group guests in oxides and nitrides, a site's thermodynamic level in HSE06 moved by 0.05 eV in VASP at the same structures (root mean square), by 0.2 in a cell four times as large, and by 0.2 with 60% more starts, which moved a mean of six sites by 0.1. Most hardly moved, and a few by 1 eV or more. Those starts moved HSE06's vertical levels by 0.4 eV, and formation energies in both HSE06 and r²SCAN by 0.2, apart from two sites in Si₃N₄. Where we compared them, HSE06's gaps of such cells lay from about 1.5 eV under measured ones (SiO₂ and AlN) to about 1 over (Nb₂O₅), so whether a level near an edge is in a real film's gap isn't settled.", "check_against_measurements": "In HSE06, eleven vertical levels in amorphous oxides were 0.9 eV from measured absorption, photoemission and detrapping energies (root mean square), which misses our bar of 0.6, though an absorption also has the attraction that these leave out. The error in a change was 1.2 eV, against 2.1 for predicting none. HSE06's thermodynamic levels in two silicate glasses failed against redox potentials in melts: under 80% of pairs were in order, and changes were worse than predicting none. A melt compensates each charge and these cells don't, and the errors follow the defect's charge, by about 1 eV for each unit.", "definitions": "A level is the Fermi level at which two relaxed charges are equal in energy, whatever barrier lies between them. A vertical level keeps the atoms of its first charge, and has no attraction between electron and hole. Each method's edges are its own highest filled and lowest empty levels of the same cell with nothing added. They can be tail states, and they and the film's own traps can lie on the miscoordinated atoms that a fast quench leaves. U is the level at which a charge gains an electron less that at which it loses one. It is given only at sites where every carrier is on or beside the defect, and the spin on the Os changes in both steps with no bond between anions made or broken, so its mean needn't be the difference of the mean levels. A carrier counts as spread if under about half of it lies in a sphere of 15 atoms' volume. So small a cell can't hold a shallow, hydrogen-like state. A state with no unpaired electron is spin-restricted. Each method has its own state of each charge, which is the lowest that it found, except that one with a spread carrier has to be 0.7 eV lower to count, and one with a carrier trapped elsewhere 0.5 eV. Charges that weren't tried can be lower, as the film itself can trap further carriers. A bond is any contact within 0.45 Å of the covalent radii's sum that no third atom bridges at over 80°. Formation energies have the Fermi level at the method's own valence edge, and exchange atoms with hcp Os and hcp Mg. They leave out what the glass itself gained, where undoing the defect shows a gain. If the Os held all the change, its formal valence would be the charge plus 2. An atom's spin or share is that in its Voronoi cell.", "charges_tried": ["+3", "+2", "+1", "0", "−1"], "charges_left_out_as_too_large_for_the_cell": ["+4"], "site": "4 of 6", "place_angstrom": [4.25, 7.99, 2.67], "bonds_of_the_Mg_that_was_there_in_r2scan": "O at 2.01, O at 2.04, O at 2.05, O at 2.12, O at 2.25, O at 2.25 Å", "the_host_cells_atoms_by_number_of_bonds_in_r2scan": {"Al": {"4": 17, "5": 12, "6": 1}, "Mg": {"4": 2, "5": 10, "6": 3}, "O": {"3": 31, "4": 28, "5": 1}}, "structure_before_relaxing_made_from_the_r2scan_host": {"lattice_angstrom": [[10.444, 0.222, -0.094], [0.224, 10.214, -0.147], [-0.093, -0.145, 10.696]], "positions_angstrom": {"Al1": [1.56, 7.45, 5.1], "Al2": [9.04, 6.85, 1.68], "Al3": [9.81, 1.46, 1.77], "Al4": [3.2, 3.42, 0.84], "Al5": [8.44, 3.86, 2.87], "Al6": [8.09, 1.88, 8.45], "Al7": [9.81, 1.36, 4.62], "Al8": [7.35, 6.23, 4.12], "Al9": [9.14, 6.56, 6.67], "Al10": [1.12, 4.91, 5.64], "Al11": [6.88, 1.6, 2.47], "Al12": [9.56, 4.02, 7.74], "Al13": [4.34, 8.57, 5.95], "Al14": [4.89, 1.39, 5.29], "Al15": [9.99, 6.61, 9.59], "Al16": [1.63, 2.19, 6.66], "Al17": [5.8, 3.65, 0.7], "Al18": [0.41, 9.26, 9.66], "Al19": [5.21, 4.76, 3.37], "Al20": [2.48, 5.48, 3.13], "Al21": [4.63, 5.59, 9.39], "Al22": [2.87, 0.14, 8.32], "Al23": [5.43, 0.89, 10.17], "Al24": [9.54, 8.55, 4.09], "Al25": [2.09, 7.3, 8.08], "Al26": [6.61, 6.91, 7.16], "Al27": [8.11, 9.04, 8.88], "Al28": [4.19, 0.54, 2.51], "Al29": [6.11, 6.61, 1.08], "Al30": [0.45, 1.93, 9.69], "Mg31": [7.06, 9.34, 1.25], "Mg32": [1.3, 8.36, 2.09], "Mg33": [10.09, 9.68, 6.64], "Mg34": [7.19, 3.07, 5.45], "Mg35": [5.02, 8.3, 9.54], "Mg36": [2.17, 4.36, 9.06], "Mg37": [2.09, 2.47, 3.36], "Mg38": [4.05, 5.4, 6.24], "Mg39": [6.93, 9.64, 4.4], "Mg40": [0.44, 4.18, 1.06], "Mg41": [4.82, 2.73, 8.03], "Mg42": [2.34, 0.21, 0.55], "Mg43": [2.3, 10.03, 4.06], "Mg44": [2.82, 6.97, 0.18], "O45": [9.09, 5.72, 8.35], "O46": [3.42, 5.05, -0.1], "O47": [1.19, 6.08, 9.14], "O48": [3.03, 9.58, 2.22], "O49": [10.14, 7.71, 5.7], "O50": [7.15, 3.19, 1.75], "O51": [6.05, 5.21, 0.01], "O52": [2.13, 6.29, 6.5], "O53": [0.07, 0.75, 0.32], "O54": [0.87, 3.11, 7.97], "O55": [8.77, 2.72, 4.21], "O56": [1.8, 3.33, 5.32], "O57": [7.84, 7.93, 4.11], "O58": [1.18, 5.92, 4.21], "O59": [5.8, 6.38, 2.85], "O60": [5.37, 2.8, 6.18], "O61": [1.35, 0.5, 9.12], "O62": [10.02, 5.01, 6.24], "O63": [6.7, 9.49, 9.87], "O64": [6.29, 1.48, 4.11], "O65": [3.06, 1.74, 1.6], "O66": [0.76, 8.47, 8.05], "O67": [2.63, 6.87, 2.15], "O68": [5.97, 6.66, 8.73], "O69": [1.65, 8.66, 0.1], "O70": [5.64, 9.43, 2.85], "O71": [3.16, 1.57, 7.33], "O72": [8.26, 0.61, 2.05], "O73": [6.42, 1.73, 8.91], "O74": [8.63, 5.62, 2.92], "O75": [0.89, 8.78, 4.16], "O76": [5.43, 9.94, 5.75], "O77": [9.87, 8.18, 2.36], "O78": [3.94, -0.04, 9.73], "O79": [4.83, 7.7, 0.66], "O80": [3.22, 8.86, 7.28], "O81": [6.76, 4.44, 4.1], "O82": [4.64, 3.85, 2.01], "O83": [7.59, 6.01, 5.95], "O84": [9.02, 10.15, 4.85], "O85": [0.5, 1.07, 3.29], "O86": [0.56, 0.92, 6.05], "O87": [10.03, 6.04, 0.49], "O88": [8.81, 0.24, 8.41], "O89": [9.7, 3.21, 1.79], "O90": [2.01, 4.08, 2.23], "O91": [7.96, 8.05, 7.43], "O92": [8.31, 2.92, 7.04], "O93": [5.66, 0.99, 1.31], "O94": [7.58, 7.48, 1.01], "O95": [4.03, 4.53, 8.05], "O96": [3.52, 1.23, 4.17], "O97": [3.22, 8.22, 4.66], "O98": [5.18, 7.06, 6.16], "O99": [3.52, 7.06, 9.07], "O100": [1.53, 3.05, 10.5], "O101": [9.43, 8.31, 9.82], "O102": [4.6, 2.6, 10.32], "O103": [3.79, 5.1, 4.29], "O104": [9.31, 2.89, 9.31], "Os105": [4.25, 7.99, 2.67]}}, "gap_in_hse06_ev": 5.07, "gap_in_r2scan_ev": 3.99, "levels": [{"charges": "+3/+2", "above_valence_edge_in_hse06_ev": 1.33, "below_conduction_edge_in_hse06_ev": 3.74, "above_valence_edge_in_r2scan_ev": 0.64}, {"charges": "+2/+1", "above_valence_edge_in_hse06_ev": 2.74, "below_conduction_edge_in_hse06_ev": 2.33, "above_valence_edge_in_r2scan_ev": 2.0}, {"charges": "+1/0", "above_valence_edge_in_hse06_ev": 3.96, "below_conduction_edge_in_hse06_ev": 1.11, "above_valence_edge_in_r2scan_ev": 3.09}, {"charges": "0/−1", "above_valence_edge_in_hse06_ev": 5.19, "below_conduction_edge_in_hse06_ev": -0.12, "above_valence_edge_in_r2scan_ev": 4.19, "notes_on_hse06": ["Here it lies above the conduction edge, so charge −1 is at best metastable."]}], "vertical_levels": [{"from_charge": "+3", "to_charge": "+2", "above_valence_edge_in_hse06_ev": 2.46, "below_conduction_edge_in_hse06_ev": 2.61}, {"from_charge": "+2", "to_charge": "+3", "above_valence_edge_in_hse06_ev": 0.04, "below_conduction_edge_in_hse06_ev": 5.03}, {"from_charge": "+2", "to_charge": "+1", "above_valence_edge_in_hse06_ev": 3.93, "below_conduction_edge_in_hse06_ev": 1.14}, {"from_charge": "+1", "to_charge": "+2", "above_valence_edge_in_hse06_ev": 1.54, "below_conduction_edge_in_hse06_ev": 3.53}, {"from_charge": "+1", "to_charge": "0", "above_valence_edge_in_hse06_ev": 5.32, "below_conduction_edge_in_hse06_ev": -0.25, "notes_on_hse06": ["Here it lies within the conduction band."]}, {"from_charge": "0", "to_charge": "+1", "above_valence_edge_in_hse06_ev": 2.56, "below_conduction_edge_in_hse06_ev": 2.51}, {"from_charge": "−1", "to_charge": "0", "above_valence_edge_in_hse06_ev": 2.53, "below_conduction_edge_in_hse06_ev": 2.54}], "u_by_charge_in_hse06_ev": {"+2": 1.41, "+1": 1.22, "0": 1.23}, "states_in_hse06": [{"charge": "+3", "unpaired_electrons": 3, "carriers": "on or beside the defect", "lowest_of_the_charges_tried_at_fermi_levels": "below 1.33 eV", "formation_energy_in_r2scan_ev": 1.77, "correction_included_in_hse06_ev": 2.23, "bonds_of_the_added_Os": "O at 1.83, O at 1.91, O at 1.97, O at 2.02, O at 2.05, O at 2.06 Å", "atoms_with_most_spin": [{"atom": "Os105", "spin": 2.05}, {"atom": "O70", "spin": 0.33, "from_the_added_atom_angstrom": 1.8, "bonds": "Os at 1.83, Al at 1.99, Mg at 2.09 Å"}, {"atom": "O48", "spin": 0.14, "from_the_added_atom_angstrom": 1.9, "bonds": "Os at 1.91, Al at 2.04, Mg at 2.17, Mg at 2.21, Mg at 2.25 Å"}, {"atom": "O67", "spin": 0.1, "from_the_added_atom_angstrom": 2.0, "bonds": "Al at 1.76, Os at 2.02, Mg at 2.06, Mg at 2.07 Å"}], "other_minima": [{"uncorrected_energy_over_this_in_hse06_ev": 0.24, "unpaired_electrons": 1}], "unpaired_electrons_tried_in_either_method": [1, 3], "starts": {"HSE06": 2, "r²SCAN": 12}, "largest_force_ev_per_angstrom": 0.036, "relaxed_positions_of_atoms_that_moved_over_0.15_angstrom": {"Al8": [7.46, 6.18, 4.31], "Al28": [4.3, 0.73, 2.67], "Mg31": [8.19, 9.19, 0.85], "Mg32": [1.15, 8.38, 2.05], "Mg34": [7.22, 3.31, 5.58], "Mg43": [2.12, 10.14, 4.15], "Mg44": [2.62, 6.89, 0.07], "O55": [8.6, 2.69, 4.21], "O59": [5.52, 6.46, 2.79], "O64": [5.94, 1.31, 3.85], "O70": [5.42, 9.25, 3.08], "O77": [9.67, 8.28, 2.3], "O79": [4.75, 7.8, 0.79], "O80": [3.08, 8.84, 7.12], "O81": [6.64, 4.57, 4.14], "O83": [7.63, 5.93, 6.09], "O87": [10.15, 6.14, 0.57], "O96": [3.39, 1.2, 4.26], "O97": [3.31, 8.11, 4.52], "O101": [9.37, 8.44, 9.93]}}, {"charge": "+2", "unpaired_electrons": 2, "carriers": "on or beside the defect", "lowest_of_the_charges_tried_at_fermi_levels": "above 1.33 eV and below 2.74 eV", "formation_energy_in_r2scan_ev": 2.4, "correction_included_in_hse06_ev": 1.13, "bonds_of_the_added_Os": "O at 1.85, O at 2.00, O at 2.01, O at 2.03, O at 2.17, O at 2.17 Å", "atoms_with_most_spin": [{"atom": "Os105", "spin": 1.44}, {"atom": "O70", "spin": 0.29, "from_the_added_atom_angstrom": 1.9, "bonds": "Os at 1.85, Al at 1.94, Mg at 2.10 Å"}, {"atom": "O67", "spin": 0.11, "from_the_added_atom_angstrom": 2.0, "bonds": "Al at 1.75, Os at 2.03, Mg at 2.04, Mg at 2.06 Å"}], "unpaired_electrons_tried_in_either_method": [0, 2, 4], "starts": {"HSE06": 1, "r²SCAN": 12}, "largest_force_ev_per_angstrom": 0.028, "relaxed_positions_of_atoms_that_moved_over_0.15_angstrom": {"Mg31": [8.23, 9.18, 0.85], "Mg44": [2.66, 6.9, 0.08], "O64": [6.23, 1.33, 4.02], "O70": [5.41, 9.33, 3.08], "O77": [9.7, 8.28, 2.25], "O87": [10.16, 6.12, 0.53], "O101": [9.36, 8.44, 9.9]}}, {"charge": "+1", "unpaired_electrons": 1, "carriers": "on or beside the defect", "lowest_of_the_charges_tried_at_fermi_levels": "above 2.74 eV and below 3.96 eV", "formation_energy_in_r2scan_ev": 4.4, "correction_included_in_hse06_ev": 0.35, "bonds_of_the_added_Os": "O at 1.94, O at 2.03, O at 2.04, O at 2.11, O at 2.19, O at 2.30 Å", "atoms_with_most_spin": [{"atom": "Os105", "spin": 0.75}, {"atom": "O70", "spin": 0.13, "from_the_added_atom_angstrom": 1.9, "bonds": "Al at 1.86, Os at 1.94, Mg at 2.01 Å"}], "other_minima": [{"uncorrected_energy_over_this_in_hse06_ev": 0.94, "unpaired_electrons": 3}], "unpaired_electrons_tried_in_either_method": [1, 3, 5], "starts": {"HSE06": 2, "r²SCAN": 16}, "largest_force_ev_per_angstrom": 0.033, "relaxed_positions_of_atoms_that_moved_over_0.15_angstrom": {"Mg31": [8.22, 9.18, 0.86], "Mg44": [2.69, 6.92, 0.1], "O67": [2.46, 6.84, 2.07], "O70": [5.41, 9.38, 3.08], "O75": [0.86, 8.7, 4.03], "O77": [9.69, 8.29, 2.23], "O101": [9.35, 8.43, 9.89]}}, {"charge": "0", "unpaired_electrons": 0, "carriers": "on or beside the defect", "lowest_of_the_charges_tried_at_fermi_levels": "above 3.96 eV", "formation_energy_in_r2scan_ev": 7.49, "bonds_of_the_added_Os": "O at 2.04, O at 2.06, O at 2.12, O at 2.20, O at 2.24, O at 2.33 Å", "other_minima": [{"uncorrected_energy_over_this_in_hse06_ev": 0.59, "unpaired_electrons": 2}], "unpaired_electrons_tried_in_either_method": [0, 2, 4], "starts": {"HSE06": 2, "r²SCAN": 18}, "largest_force_ev_per_angstrom": 0.031, "relaxed_positions_of_atoms_that_moved_over_0.15_angstrom": {"Al3": [9.89, 1.59, 1.75], "Al20": [2.61, 5.59, 3.11], "Al29": [6.0, 6.65, 1.19], "Mg31": [8.17, 9.2, 0.86], "Mg32": [1.14, 8.38, 1.97], "Mg39": [6.8, 9.52, 4.38], "Mg40": [0.55, 4.29, 1.12], "O64": [6.28, 1.32, 4.04], "O67": [2.21, 6.79, 1.91], "O70": [5.35, 9.29, 3.09], "O72": [8.37, 0.68, 1.95], "O75": [0.82, 8.7, 3.99], "O77": [9.63, 8.3, 2.2], "O79": [4.68, 7.66, 0.68], "O93": [5.61, 0.86, 1.36], "O101": [9.34, 8.43, 9.88], "O103": [3.78, 4.94, 4.4], "Os105": [4.0, 7.81, 2.68]}}, {"charge": "−1", "unpaired_electrons": 1, "carriers": "on or beside the defect", "formation_energy_in_r2scan_ev": 11.68, "correction_included_in_hse06_ev": 0.07, "bonds_of_the_added_Os": "O at 2.07, O at 2.07, O at 2.11, O at 2.26, O at 2.27, Al at 2.57 Å", "atoms_with_most_spin": [{"atom": "Os105", "spin": 0.64}], "unpaired_electrons_tried_in_either_method": [1, 3, 5], "starts": {"HSE06": 1, "r²SCAN": 14}, "largest_force_ev_per_angstrom": 0.032, "relaxed_positions_of_atoms_that_moved_over_0.15_angstrom": {"Al2": [8.92, 6.76, 1.63], "Al3": [9.93, 1.65, 1.77], "Al20": [2.51, 5.73, 2.92], "Al27": [8.09, 9.11, 8.75], "Al29": [5.98, 6.65, 1.2], "Mg31": [8.19, 9.24, 0.88], "Mg32": [1.15, 8.24, 1.96], "Mg37": [2.21, 2.56, 3.48], "Mg40": [0.61, 4.53, 1.17], "Mg44": [2.63, 6.89, 0.1], "O67": [1.46, 6.37, 1.56], "O70": [5.36, 9.37, 3.13], "O72": [8.41, 0.72, 1.96], "O75": [0.83, 8.68, 3.95], "O77": [9.6, 8.3, 2.16], "O79": [4.63, 7.64, 0.72], "O87": [9.64, 5.92, 0.31], "O89": [9.82, 3.39, 1.81], "O90": [2.19, 4.07, 2.3], "O103": [3.75, 4.92, 4.46], "Os105": [4.03, 7.79, 2.69]}}]}